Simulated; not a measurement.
{"formula": "La2ScIn", "space_group": "P2_1/m", "property": "plasma frequency and Fermi velocity", "method": {"name": "r²SCAN", "program": "The DFT code and BoltzTraP2 26.3.1", "known_error": "In our tests on 28 metals, its plasma frequencies missed the measured ones by 13% in the median and were mostly too high, most of all in the magnets Fe and FeSn, at 1.7 and 2.6 times the measured."}, "notes": ["BoltzTraP2 interpolated the bands from 2436 irreducible k-points. The sums over the Fermi surface are at 300 K, without spin–orbit coupling. The plasma frequency is Drude's, unscreened. All electrons are taken to have one mean free path λ, which isn't calculated. Correlations that make electrons heavier are left out.", "These are the figures of the magnetic order that is given, and can change much with that order."], "caution": "The crystal's structure or ground state is in some doubt; see the notes after the results.", "values": {"plasma_frequency_eV": 1.44, "rms_fermi_velocity_1e5_m_per_s": 1.84, "resistivity_times_mean_free_path_1e-16_ohm_m2": 47.2, "lowest_plasma_frequency_eV": 1.14, "highest_plasma_frequency_eV": 1.82, "resistivity_times_mean_free_path_along_best_axis_1e-16_ohm_m2": 31.4, "resistivity_times_mean_free_path_along_worst_axis_1e-16_ohm_m2": 72.4}, "structure": {"cell": {"a": 6.92, "b": 5.245, "c": 7.025, "beta": 104.76}, "sites": [["La", "2e", 0.1669, 0.25, 0.4075], ["La", "2e", 0.1757, 0.25, 0.9238], ["Sc", "2e", 0.6041, 0.25, 0.7769], ["In", "2e", 0.6285, 0.25, 0.2868]], "relaxed_in": "r²SCAN", "starting_structure": "a calculated one from the Alexandria database"}, "ground_state": {"method": "r²SCAN", "program": "dft", "energy_above_hull_meV_per_atom": 82, "magnetic_order": "antiferromagnetic"}, "notes_on_the_results": {"notes": ["The plasma frequency is 1.82 eV along b, 1.28 normal to the ab plane and 1.14 along a, with a root mean square of 1.44. On their own k-mesh, these sums have 0.73 states per eV and atom at the Fermi level.", "The resistivity times λ is 31.4 × 10⁻¹⁶ Ω m² along b, 55.9 at 3° from c and 72.4 at 3° from the normal to the bc plane, with a harmonic mean of 47.2.", "The remaining notes are on the crystal's structure and ground state.", "DFT often gives a metal weak moments that the real one lacks, so this one's may not be real."]}, "run_times": {"this_property": ["r²SCAN single point with band energies, 13 runs (16 atoms, 180 k-points, spin-polarised): from 78 s (bands at 52 k-points) to 5.2 min (bands at 320 k-points) on 16 vCPUs (Intel Xeon), summing to 43 min.", "BoltzTraP2, band interpolation and Boltzmann transport, 5 runs (16 atoms, 30 bands): from 3 s (52 irreducible k-points) to 37 s (2,436 irreducible k-points) on 4 vCPUs (AMD EPYC), summing to 58 s.", "Together these used 12 vCPU-hours."]}}